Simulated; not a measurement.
{"formula": "C16H15N3O", "space_group": "P-1", "property": "spin–orbit splittings at the band edges", "method": {"name": "r²SCAN with spin–orbit coupling", "program": "dft", "known_error": "In our tests on 11 semiconductors with no atom heavier than tellurium, r²SCAN's split-off energies were typically 5% under the measured ones (in Carrier and Wei, arXiv:cond-mat/0403409), while its gaps are usually too narrow, and its spin splittings have had only one test against measurement (Sakano et al., arXiv:1205.3005)."}, "notes": ["The bands, and so the gap, were made self-consistent with spin–orbit coupling, with no atom moved.", "The crystal has an inversion, which with time reversal keeps every level twofold, so no band's spins are split.", "Coordinates of k are in the reciprocal axes of the conventional cell.", "The remaining notes are on the crystal's structure and ground state.", "In a crystal of molecules, the gap in r²SCAN+rVV10 was typically 35 to 45% narrower than by G₀W₀ in our tests."], "values": {"r²SCAN_gap_without_the_coupling_eV": 2.73, "r²SCAN_gap_with_the_coupling_eV": 2.73, "valence_top_at": "zone-boundary point k = (0.5, 0, 0)", "conduction_bottom_at": "zone-boundary point k = (0.5, 0.5, 0)", "valence_spin_splitting_meV": 0, "valence_spin_splitting_coefficient_α_eV_Å": 0, "conduction_spin_splitting_meV": 0, "conduction_spin_splitting_coefficient_α_eV_Å": 0}, "structure": {"cell": {"a": 8.2, "b": 9.401, "c": 9.551, "alpha": 80.41, "beta": 66.36, "gamma": 74.91}, "sites": [["C", "2i", 0.0022, 0.1478, 0.3615], ["C", "2i", 0.0168, 0.2639, 0.7953], ["C", "2i", 0.0465, 0.7085, 0.692], ["C", "2i", 0.159, 0.1322, 0.8047], ["C", "2i", 0.1803, 0.0883, 0.9445], ["C", "2i", 0.1953, 0.1126, 0.3136], ["C", "2i", 0.2581, 0.2365, 0.2328], ["C", "2i", 0.2682, 0.0487, 0.6788], ["C", "2i", 0.3071, 0.9614, 0.9577], ["C", "2i", 0.3738, 0.4637, 0.3457], ["C", "2i", 0.3922, 0.9213, 0.6933], ["C", "2i", 0.3868, 0.4313, 0.7947], ["C", "2i", 0.4132, 0.8763, 0.8328], ["C", "2i", 0.4482, 0.2626, 0.1536], ["C", "2i", 0.4634, 0.5767, 0.3405], ["C", "2i", 0.4716, 0.3919, 0.2119], ["H", "2i", 0.0079, 0.2067, 0.5979], ["H", "2i", 0.09, 0.9239, 0.5745], ["H", "2i", 0.0947, 0.1523, 0.0428], ["H", "2i", 0.1101, 0.448, 0.1798], ["H", "2i", 0.1443, 0.6356, 0.3234], ["H", "2i", 0.1776, 0.6397, 0.6834], ["H", "2i", 0.2574, 0.0832, 0.5682], ["H", "2i", 0.2802, 0.0077, 0.3311], ["H", "2i", 0.2543, 0.4353, 0.4376], ["H", "2i", 0.278, 0.5829, 0.9669], ["H", "2i", 0.2817, 0.3682, 0.843], ["H", "2i", 0.3227, 0.9277, 0.0668], ["H", "2i", 0.4239, 0.6533, 0.4267], ["H", "2i", 0.4731, 0.8547, 0.5961], ["H", "2i", 0.4744, 0.2882, 0.0309], ["O", "2i", 0.0506, 0.6441, 0.1055], ["N", "2i", 0.0373, 0.7189, 0.3226], ["N", "2i", 0.1093, 0.3434, 0.2306], ["N", "2i", 0.3841, 0.5432, 0.8711]], "relaxed_in": "r²SCAN+rVV10", "starting_structure": "a measured one from the Crystallography Open Database"}, "ground_state": {"method": "r²SCAN+rVV10", "program": "dft", "energy_above_hull_meV_per_atom": 170, "magnetic_order": "none"}, "notes_on_the_results": {"notes": ["Without the coupling, neither edge is a threefold level that lies clear of the other bands, so no split-off energy is given."]}, "run_times": {"this_property": ["r²SCAN single point, 2 runs (70 atoms): 7 s (18 k-points) and 24 s (75 k-points) on 16 vCPUs (AMD EPYC).", "r²SCAN single point with band energies, 3 runs (70 atoms, 18 k-points): from 22 s (bands at 70 k-points) to 41 s (bands at 45 k-points) on 16 vCPUs, summing to 1.7 min.", "r²SCAN+SOC single point with band energies (70 atoms, 18 k-points, with a search for the band edges over many further k-points): 21 s on 16 vCPUs (AMD EPYC).", "Together these used 41 vCPU-minutes."]}}